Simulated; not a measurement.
{"formula": "InPuO4", "space_group": "Cmmm", "property": "band gap", "method": {"name": "HSE06, without phonons or spin–orbit coupling", "program": "dft", "known_error": "We have no test on such magnets, and in our tests on four magnetic dioxides of actinides HSE06 missed the measured gap by 0.3 eV on average."}, "notes": ["Whether the gap is direct is judged in the zone of the magnetic cell, which is twice as large as the crystal's primitive cell and folds its bands.", "Spin–orbit coupling, which is left out, splits a partly filled f shell, and may change this gap markedly.", "The remaining notes are on the crystal's structure and ground state.", "A partly filled 5f shell has several states in r²SCAN, and a calculation can end in one that is up to 0.1 eV per atom above the lowest, with another gap and another ranking of the magnetic orders.", "r²SCAN puts the filled 5f levels of plutonium too high and the empty ones too low, so the real gap may be much wider than r²SCAN's, as it was by 1.5 to 2 eV in our tests of three dioxides.", "r²SCAN can choose the wrong magnetic order, or give one to a crystal that really has none."], "caution": "The crystal's structure or ground state is in some doubt; see the notes after the results.", "structure": {"cell": {"a": 6.836, "b": 6.915, "c": 3.472}, "sites": [["In", "2a", 0, 0, 0], ["Pu", "2c", 0.5, 0, 0.5], ["O", "4h", 0.1978, 0, 0.5], ["O", "4i", 0, 0.3094, 0]], "relaxed_in": "r²SCAN", "starting_structure": "a calculated one from the Alexandria database"}, "values": {"band_gap_eV": 2.33, "gap_type": "indirect", "least_direct_gap_eV": 2.52, "band_gap_with_spin_orbit_eV": null}, "ground_state": {"method": "r²SCAN", "program": "dft", "energy_above_hull_meV_per_atom": 60, "band_gap_eV": 0.74, "band_gap_with_spin_orbit_eV": 0.8, "magnetic_order": "antiferromagnetic"}, "notes_on_the_results": {"notes": ["HSE06 with spin–orbit coupling isn't set up here for magnets. The change that the coupling makes in r²SCAN would leave a gap of 2.39 eV, but what it does to this partly filled shell there needn't hold in HSE06.", "The remaining notes are on the crystal's structure and ground state.", "The ground state's moments on plutonium are the spins alone, without the orbital moments that spin–orbit coupling brings. The real moments on plutonium, and their order, may be quite different, or they may vanish.", "In its magnetic order, a distortion strains the crystal by up to 0.9% and shifts atoms by up to 0.02 Å, which is averaged out in the structure that is given."]}, "run_times": {"this_property": ["HSE06 single point with band energies, 2 runs (12 atoms, 50 k-points, bands at 8 k-points, spin-polarised): 7.8 to 8.2 min each on 16 vCPUs (Intel Xeon).", "PBEsol+U single point, 3 runs (12 atoms, 18 k-points, spin-polarised): 10 to 46 s each on 4 vCPUs (Intel Xeon), summing to 74 s.", "PBEsol+U search for the lowest filling of the orbitals (12 atoms, 18 k-points, spin-polarised, light settings): 2.5 min on 4 vCPUs (Intel Xeon).", "Together these used 4.5 vCPU-hours."]}}